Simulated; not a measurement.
{"formula": "Fr2TlFeF6", "space_group": "Fm-3m", "property": "refractive index and optical absorption", "method": {"name": "r²SCAN+U by independent particles, moved to HSE06's gap, without excitons, local fields, phonons or spin–orbit coupling", "program": "dft", "known_error": "We have no test on magnets, and in our tests on 54 other crystals with direct gaps over 1.2 eV, it missed the refractive index measured below the gap by 3% on average."}, "notes": ["In a magnet one shift for all transitions is crude, and those within an ion's own shell, which colour many such crystals, are missing. If p, d or f levels of Tl form a band edge, spin–orbit coupling mixes them, which can brighten a weak or forbidden transition, though not one that parity forbids.", "The onsets share the error of HSE06's gap. In our tests on 44 magnetic insulators of 3d metals, HSE06 missed the measured gap, mostly an edge of absorption, by 0.7 eV on average, and was usually too wide.", "The remaining notes are on the crystal's structure and ground state.", "Nearly all the compounds of Fr from which the hull is built are copies of like elements' compounds, so a missing competing phase is likelier than usual.", "In our tests on five chlorides and bromides, the gap in r²SCAN with a U was up to 1.5 eV too narrow. We have tested no fluoride, whose gap may be several eV too narrow.", "r²SCAN+U can choose the wrong magnetic order, or give one to a crystal that really has none."], "caution": "Some of these results are doubtful; see the notes after them.", "values": {"refractive_index_at_long_wavelengths": 1.68, "electronic_permittivity": 2.83, "refractive_index_at_589_nm": 1.71, "abbe_number": 37, "onset_of_direct_absorption_at_1_per_μm_eV": 4.98, "onset_above_band_gap_eV": 0.89, "onset_of_direct_absorption_at_10_per_μm_eV": 5.08, "direct_absorption_at_589_nm_per_μm": 0, "efficiency_of_an_ideal_solar_cell_0.5_μm_thick_by_direct_absorption_percent": 0.0}, "structure": {"cell": {"a": 9.305}, "sites": [["Fr", "8c", 0.25, 0.25, 0.25], ["Tl", "4a", 0, 0, 0], ["Fe", "4b", 0.5, 0.5, 0.5], ["F", "24e", 0.2903, 0, 0]], "relaxed_in": "r²SCAN+U (U = 2.5 eV on Fe)", "starting_structure": "a guess, made by putting other elements into another crystal's structure, with its cell estimated from like compounds, by learned potentials and a fit to DFT's volumes"}, "ground_state": {"method": "r²SCAN+U", "program": "dft", "energy_above_hull_meV_per_atom": 0, "magnetic_order": "antiferromagnetic"}, "notes_on_the_results": {"notes": ["Every transition is moved up by 0.97 eV, which makes the least direct gap 4.10 eV, as in HSE06. That is also its band gap.", "The transition across r²SCAN+U's least direct gap is forbidden or nearly so: its Kane energy 2|p|²/m is under 0.01 eV. The first transition at that point whose mean Kane energy is 1 eV or more lies 2.61 eV higher.", "Direct absorption that is under 1 per μm, but can still matter in a thick piece, begins at the least direct gap of 4.10 eV.", "The polarisations' onsets lie close together: their spread, from where one reaches 1 per μm to where all do, is 0.06 eV.", "Up to 11 eV, the mean ε₂, smoothed by 0.1 eV, has peaks of 1.4 at 5.2 eV, 1.9 at 6.4 eV, 2.7 at 7.3 eV and 3.3 at 8.5 eV.", "The order of its spins splits polarisations that the given structure makes alike, so the spread of the onsets is unsure, and the birefringence may owe something to that order."]}, "run_times": {"this_property": ["HSE06 single point with band energies (20 atoms, 16 k-points, bands at 1 k-point, spin-polarised): 24 s on 32 vCPUs (AMD EPYC).", "r²SCAN+U single point with independent-particle optics, 2 runs (20 atoms, 108 k-points, spin-polarised): 25 s (1 k-point for the optics, 47 empty bands) and 6.7 min (88 empty bands, k·p interpolation between the k-points) on 16 vCPUs.", "Together these used 2.1 vCPU-hours."]}}